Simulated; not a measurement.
{"formula": "Y3RuGe2", "space_group": "Pnma", "property": "Bader charges", "method": {"name": "r²SCAN, with Bader's analysis of the density", "program": "our DFT code", "known_error": "In our tests on over 100 crystals, our DFT code's and VASP's mean charges of an element differed by 0.01 e in the median, and by about 0.3 e at most, in perchlorates, where our DFT code's match a calculation with all the electrons."}, "notes": ["Sites are numbered by element in the order of the structure's list, and are given only where an element's atoms differ by 0.05 e or more.", "A Bader charge is not an oxidation state: in a salt it's usually smaller, and in an alloy it also counts how the atoms share the space.", "Our own script averages the atoms' charges, and gives any maximum of the density on a bond between two like atoms of a non-metal or metalloid to those atoms.", "Electrons between the atoms, as in an electride, count as an atom's unless the density has a maximum there."], "structure": {"cell": {"a": 11.731, "b": 4.185, "c": 11.241}, "sites": [["Y", "4c", 0.0562, 0.25, 0.1277], ["Y", "4c", 0.2252, 0.25, 0.7965], ["Y", "4c", 0.3789, 0.25, 0.0538], ["Ru", "4c", 0.1305, 0.25, 0.3673], ["Ge", "4c", 0.3097, 0.25, 0.4962], ["Ge", "4c", 0.4898, 0.25, 0.8123]], "relaxed_in": "r²SCAN", "starting_structure": "a calculated one from the Alexandria database"}, "values": {"mean_charges_e": {"Y": 1.58, "Ru": -1.46, "Ge": -1.63}, "charges_of_unlike_sites_e": {"Y1": 1.62, "Y2": 1.53, "Y3": 1.58, "Ge1": -1.82, "Ge2": -1.45}, "mean_basin_volumes_Å3": {"Y": 17.2, "Ru": 24.9, "Ge": 30.8}}, "ground_state": {"method": "r²SCAN", "program": "our DFT code", "energy_above_hull_meV_per_atom": 46, "magnetic_order": "none"}, "run_times": {"this_property": ["Our DFT code, r²SCAN single point with Bader charges (24 atoms, 162 k-points): 30 s on 16 vCPUs (AMD EPYC)."]}}